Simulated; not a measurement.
{"material": "amorphous SiO₂/largely crystalline HfO₂ with an oxide layer of 75% B and 25% Lu", "family": "dipole layers between amorphous silica and largely crystalline hafnia", "design": {"dopant": "Lu", "codopant": "B", "share": 75}, "added_cations_1e14_per_cm2": {"B": 5.44, "Lu": 1.81}, "method": "Learned potentials made this structure. NEP89 quenched the two films, and PET-MAD relaxed them, and then, with every mass set to 25 u, melted the middle of the stack at 5000 K, held it at 3200 K for 4.5 ps, cooled it to 1400 K in 9 ps and then to 100 K, and relaxed it. r²SCAN at 500 eV (PAW, Γ point, dipole correction) then relaxed it for up to 12 steps, towards 0.12 eV/Å. Atoms tagged 0 stayed where the potentials put them, and those tagged 2 moved as one body. The undoped stacks' and crystalline oxides' values were calculated beforehand in the DFT code, with the same PAW files. A threshold shift is the vacuum step of a blank, which is the same stack with a layer of HfO₂, less this stack's.", "check_against_measurements": "This method missed its check: for six elements, differences between mean shifts were 0.32 V off, where 0.25 was allowed and predicting no change gives 0.44. That supports a large change's direction, and not its size. The other quantities are unchecked. No measured shift was compared for B. No measured shift was compared for Lu.", "limits": "There is no silicon channel, gate metal or fixed charge, and the layer was put at the interface by hand. The potentials have no explicit long-range electrostatics. PET-MAD's energies favour large dipoles more than r²SCAN's do, so it probably exaggerates differences between layers. The slab's free faces can set its gap. The melt's height is fixed by an assumed volume for each oxide, which the added thickness mostly repeats.", "note": "This is one small glass. Its step scatters from glass to glass by 0.6 to 1.2 V, depending on the layer, so only the mean of many is a prediction. A state's shares are as the DFT code divides it among the atoms, and another division would give other shares.", "zero_of_the_shifts": "The blank only adds HfO₂ to HfO₂, which should shift nothing, yet its vacuum step lies 0.26 ± 0.05 V from that of the stack with no layer, for an unknown cause. So the zero of these shifts is unsure by about that much, and those from the blank were mostly more negative than the measured ones. This layer's mean shift is negative from the blank and positive from the stack with no layer, so the calculation doesn't show which way it moves a threshold.", "threshold_shift_of_all_cells_V": {"mean": -0.133, "standard_error": 0.079, "cells": 128, "mean_from_the_stack_with_no_layer": 0.132}, "r2SCAN": {"vacuum_step_hafnia_less_silica_eV": -2.007, "slab_gap_eV": 4.01, "highest_filled_state_shares": {"O": 0.89, "Si": 0.0, "Hf": 0.04, "B": 0.01, "Lu": 0.06}, "lowest_empty_state_shares": {"O": 0.4, "Si": 0.0, "Hf": 0.6, "B": 0.0, "Lu": 0.0}, "threshold_shift_V": 0.367, "largest_force_left_eV_per_angstrom": 0.096, "dopants": {"B": {"effective_coordination_number": 2.96, "oxygen_bond_angstrom": 1.372, "share_of_its_oxygens_on_Si": 0.5, "share_of_its_oxygens_on_Hf": 0.39}, "Lu": {"effective_coordination_number": 4.69, "oxygen_bond_angstrom": 2.173, "share_of_its_oxygens_on_Si": 0.4, "share_of_its_oxygens_on_Hf": 0.4}}, "Si_O_Si_bridges": 42, "oxygens_on_one_Si": 12, "O_O_bonds": 0}, "HSE06_on_that_structure": {"vacuum_step_hafnia_less_silica_eV": -2.168, "slab_gap_eV": 5.054}, "structure_from_the_learned_potentials": {"cell_angstrom": [10.5, 10.5, 28.0], "elements": "O O Si O Si O Si O O O O Si O Si O O Si O O O O O O Si O O O O Si O O O Si Si Si O O Si O O Si O Si O O Si Si O O Si O Si Si O Si Si O O O O O O O O O O O Si O O Si Si O O Hf Hf O O O Hf Hf O O O O Hf Hf O Hf O Hf Hf O O O O O O O Hf Hf O O O O O O O O O Hf Hf O O O Hf Hf O O Hf O Hf O O O O Hf O Hf Hf O Hf Hf O O O O O Hf O Hf O O O B Lu Lu O O O O O B O O O O O B O B O B B", "tags": "00001100111011010101000000110000100001011011001110101111010001100100101011122122111212212221211121221111211112211212122221222111222112221212122111111111111111111111", "positions_angstrom": [[2.664, 7.051, 7.299], [5.564, 3.476, 7.771], [6.219, 0.589, 6.801], [2.446, 10.055, 8.711], [4.392, 6.402, 13.199], [7.958, 10.327, 10.156], [6.163, 3.412, 6.27], [1.375, 8.033, 5.266], [6.262, 1.884, 10.336], [6.755, 6.943, 9.891], [6.541, 10.453, 15.468], [8.824, 4.387, 7.088], [5.356, 7.0, 12.049], [3.712, 3.92, 11.743], [7.292, 1.156, 7.913], [9.444, 8.408, 11.333], [5.41, 6.345, 5.777], [4.122, 7.088, 9.648], [6.736, 7.254, 5.467], [0.045, 10.291, 9.858], [0.376, 8.959, 7.518], [8.032, 5.595, 7.768], [9.531, 3.603, 8.328], [0.558, 3.048, 8.35], [3.46, 4.846, 8.349], [6.916, 9.828, 6.066], [3.453, 5.387, 12.321], [1.091, 1.101, 12.254], [0.179, 8.973, 5.92], [4.008, 6.889, 5.083], [3.392, 2.081, 8.371], [5.607, 4.732, 5.453], [0.997, 2.509, 11.443], [7.649, 8.38, 6.258], [3.836, 6.4, 8.226], [9.908, 4.815, 5.948], [5.872, 1.86, 5.804], [9.344, 9.958, 10.923], [5.21, 6.528, 7.375], [1.112, 7.96, 9.86], [5.757, 0.37, 14.14], [7.77, 8.082, 7.868], [5.401, 7.547, 10.55], [9.386, 6.605, 9.565], [9.162, 8.438, 5.621], [3.307, 0.58, 7.748], [7.974, 6.809, 8.83], [9.45, 0.21, 12.37], [10.124, 3.285, 11.93], [0.934, 4.253, 5.842], [3.363, 7.487, 13.88], [4.21, 3.451, 8.634], [7.566, 1.3, 9.568], [5.007, 3.234, 12.506], [1.018, 9.318, 8.967], [5.663, 1.868, 11.847], [0.987, 2.714, 5.22], [4.24, 3.618, 10.252], [1.383, 4.032, 7.372], [1.86, 5.415, 5.209], [4.829, 0.07, 7.497], [1.094, 2.751, 9.842], [6.749, 3.288, 15.576], [2.594, 0.757, 6.293], [7.766, 3.491, 6.289], [4.924, 1.536, 17.297], [0.278, 0.039, 5.413], [2.464, 6.873, 5.679], [5.237, 9.155, 10.751], [0.528, 1.597, 7.602], [10.385, 7.228, 10.694], [1.073, 1.298, 6.072], [2.636, 7.102, 18.302], [6.586, 1.381, 13.118], [9.086, 5.264, 18.752], [2.595, 8.613, 22.497], [1.125, 8.616, 21.103], [2.271, 3.274, 12.06], [9.096, 8.624, 20.896], [2.597, 1.611, 22.496], [9.327, 8.615, 18.789], [10.303, 10.365, 19.352], [8.122, 10.014, 18.083], [1.449, 10.364, 22.917], [7.489, 6.595, 16.059], [2.596, 5.109, 22.494], [0.013, 3.362, 21.381], [2.472, 3.014, 18.532], [7.85, 5.115, 22.481], [3.894, 6.862, 22.866], [5.259, 6.864, 21.391], [3.631, 1.444, 18.83], [3.893, 10.362, 22.872], [2.184, 8.45, 15.765], [1.377, 6.495, 14.893], [1.8, 4.984, 17.318], [9.096, 1.614, 20.899], [4.382, 1.124, 14.559], [1.128, 5.112, 21.098], [5.257, 10.363, 21.393], [3.46, 4.957, 18.696], [5.323, 5.658, 14.227], [2.677, 10.201, 18.344], [4.984, 6.799, 19.322], [3.842, 8.617, 20.911], [0.012, 8.678, 17.122], [10.462, 6.811, 19.153], [7.897, 7.136, 18.786], [4.887, 3.371, 19.268], [6.371, 8.615, 21.097], [5.26, 3.362, 21.39], [1.56, 3.082, 16.489], [7.291, 4.748, 18.159], [6.374, 1.612, 21.104], [9.656, 5.844, 16.756], [0.015, 6.864, 21.379], [3.875, 8.624, 18.79], [9.146, 6.867, 22.849], [6.703, 10.361, 22.915], [7.848, 8.615, 22.482], [9.099, 5.116, 20.896], [6.28, 6.643, 17.654], [1.449, 3.364, 22.917], [9.145, 10.366, 22.859], [3.845, 1.61, 20.91], [9.92, 3.404, 19.086], [1.023, 10.241, 16.132], [5.145, 10.366, 19.289], [7.851, 1.612, 22.486], [0.011, 10.366, 21.384], [3.894, 3.359, 22.866], [6.32, 0.009, 17.433], [9.281, 1.487, 18.625], [6.374, 5.115, 21.096], [6.704, 3.367, 22.912], [1.452, 6.861, 22.912], [2.481, 1.112, 15.996], [9.144, 3.365, 22.852], [1.095, 6.87, 16.983], [3.845, 5.11, 20.91], [6.056, 3.319, 17.336], [1.127, 1.615, 21.102], [6.705, 6.865, 22.91], [7.408, 1.884, 18.026], [3.544, 1.802, 15.368], [6.874, 4.344, 13.854], [0.222, 5.056, 13.542], [5.422, 9.594, 13.143], [0.353, 6.2, 11.79], [8.815, 5.437, 14.489], [4.85, 5.133, 17.292], [0.116, 1.395, 17.067], [0.142, 0.434, 13.014], [8.743, 2.234, 10.273], [7.798, 3.67, 12.018], [5.421, 8.563, 17.416], [0.617, 3.56, 14.933], [4.524, 0.701, 11.679], [2.335, 7.495, 14.753], [3.43, 3.129, 15.608], [8.642, 5.972, 15.736], [0.382, 10.498, 14.296], [5.035, 9.926, 11.86], [8.799, 3.078, 11.391]]}, "structure_after_r2SCAN": {"cell_angstrom": [10.5, 10.5, 28.0], "elements": "O O Si O Si O Si O O O O Si O Si O O Si O O O O O O Si O O O O Si O O O Si Si Si O O Si O O Si O Si O O Si Si O O Si O Si Si O Si Si O O O O O O O O O O O Si O O Si Si O O Hf Hf O O O Hf Hf O O O O Hf Hf O Hf O Hf Hf O O O O O O O Hf Hf O O O O O O O O O Hf Hf O O O Hf Hf O O Hf O Hf O O O O Hf O Hf Hf O Hf Hf O O O O O Hf O Hf O O O B Lu Lu O O O O O B O O O O O B O B O B B", "tags": "00001100111011010101000000110000100001011011001110101111010001100100101011122122111212212221211121221111211112211212122221222111222112221212122111111111111111111111", "positions_angstrom": [[2.664, 7.051, 7.299], [5.564, 3.476, 7.771], [6.219, 0.589, 6.801], [2.446, 10.055, 8.711], [4.52, 6.363, 13.154], [7.948, 10.308, 10.204], [6.163, 3.412, 6.27], [1.375, 8.033, 5.266], [6.276, 1.926, 10.232], [6.831, 6.835, 9.862], [6.854, 10.224, 15.137], [8.824, 4.387, 7.088], [5.472, 6.835, 11.952], [3.742, 3.841, 11.761], [7.292, 1.156, 7.913], [9.478, 8.341, 11.283], [5.41, 6.345, 5.777], [4.132, 6.999, 9.673], [6.736, 7.254, 5.467], [0.025, 10.276, 9.831], [0.376, 8.959, 7.518], [8.032, 5.595, 7.768], [9.531, 3.603, 8.328], [0.558, 3.048, 8.35], [3.46, 4.846, 8.349], [6.916, 9.828, 6.066], [3.502, 5.282, 12.439], [1.234, 1.003, 12.155], [0.179, 8.973, 5.92], [4.008, 6.889, 5.083], [3.392, 2.081, 8.371], [5.607, 4.732, 5.453], [1.021, 2.413, 11.386], [7.649, 8.38, 6.258], [3.836, 6.4, 8.226], [9.908, 4.815, 5.948], [5.872, 1.86, 5.804], [9.359, 9.906, 10.918], [5.21, 6.528, 7.375], [1.187, 7.985, 9.839], [5.998, 0.18, 13.87], [7.77, 8.082, 7.868], [5.472, 7.438, 10.47], [9.486, 6.621, 9.452], [9.162, 8.438, 5.621], [3.307, 0.58, 7.748], [8.038, 6.806, 8.8], [9.595, 0.112, 12.374], [10.158, 3.173, 11.888], [0.934, 4.253, 5.842], [3.53, 7.539, 13.7], [4.21, 3.451, 8.634], [7.589, 1.27, 9.548], [4.993, 3.08, 12.481], [1.024, 9.329, 8.95], [5.701, 1.796, 11.74], [0.987, 2.714, 5.22], [4.228, 3.621, 10.254], [1.383, 4.032, 7.372], [1.86, 5.415, 5.209], [4.829, 0.07, 7.497], [1.142, 2.726, 9.813], [6.953, 3.2, 15.167], [2.594, 0.757, 6.293], [7.766, 3.491, 6.289], [5.136, 1.218, 16.911], [0.278, 0.039, 5.413], [2.464, 6.873, 5.679], [5.311, 9.044, 10.552], [0.528, 1.597, 7.602], [10.46, 7.211, 10.609], [1.073, 1.298, 6.072], [2.839, 6.723, 18.141], [6.744, 1.24, 12.863], [9.246, 4.925, 18.363], [2.808, 8.269, 22.085], [1.338, 8.272, 20.691], [2.23, 3.297, 12.038], [9.309, 8.28, 20.484], [2.81, 1.267, 22.084], [9.485, 8.29, 18.395], [10.518, 10.026, 18.943], [8.292, 9.732, 17.798], [1.662, 10.02, 22.506], [7.759, 6.124, 15.607], [2.809, 4.765, 22.082], [0.226, 3.018, 20.969], [2.664, 2.698, 18.239], [8.063, 4.771, 22.069], [4.107, 6.518, 22.455], [5.472, 6.52, 20.979], [3.817, 1.118, 18.419], [4.106, 10.018, 22.46], [2.526, 8.201, 15.769], [1.683, 6.344, 14.715], [2.023, 4.678, 17.007], [9.309, 1.27, 20.487], [4.592, 0.837, 14.336], [1.341, 4.768, 20.686], [5.47, 10.019, 20.982], [3.674, 4.615, 18.348], [5.44, 5.72, 14.254], [2.836, 9.853, 17.995], [5.259, 6.496, 18.901], [4.055, 8.273, 20.499], [0.164, 8.345, 16.756], [10.651, 6.487, 18.779], [8.084, 6.813, 18.294], [5.108, 3.022, 18.87], [6.584, 8.271, 20.686], [5.473, 3.018, 20.979], [1.726, 2.796, 16.189], [7.464, 4.424, 17.781], [6.587, 1.268, 20.692], [9.93, 5.52, 16.448], [0.228, 6.52, 20.968], [4.102, 8.282, 18.37], [9.36, 6.523, 22.437], [6.916, 10.017, 22.504], [8.062, 8.271, 22.071], [9.312, 4.772, 20.484], [6.455, 6.301, 17.164], [1.662, 3.02, 22.506], [9.358, 10.022, 22.447], [4.059, 1.266, 20.498], [10.108, 3.08, 18.695], [1.291, 9.962, 16.006], [5.324, 10.024, 18.88], [8.064, 1.268, 22.075], [0.224, 10.022, 20.972], [4.107, 3.015, 22.455], [6.528, -0.296, 17.066], [9.451, 1.16, 18.266], [6.587, 4.771, 20.685], [6.917, 3.023, 22.5], [1.665, 6.517, 22.5], [2.737, 0.857, 15.821], [9.357, 3.021, 22.44], [1.324, 6.567, 16.806], [4.058, 4.766, 20.498], [6.253, 3.01, 16.914], [1.34, 1.271, 20.69], [6.918, 6.521, 22.498], [7.616, 1.581, 17.573], [3.762, 1.544, 15.122], [7.181, 4.6, 13.706], [0.774, 4.89, 13.259], [5.637, 9.428, 12.879], [0.497, 6.132, 11.613], [9.314, 5.318, 14.108], [5.03, 4.804, 16.92], [0.323, 1.124, 16.768], [0.34, 0.272, 12.934], [8.788, 2.17, 10.236], [7.842, 3.717, 11.87], [5.634, 8.239, 16.979], [0.772, 3.309, 14.678], [4.613, 0.583, 11.522], [2.595, 7.38, 14.652], [3.608, 2.877, 15.293], [9.032, 5.686, 15.374], [0.698, 10.228, 14.143], [5.158, 9.82, 11.652], [8.84, 3.049, 11.323]]}, "run_times": ["melt and quench of 2 cells with the learned potential PET-MAD, 64 runs (164 atoms): 1,990 to 3,538 s each on 4 vCPUs (AMD EPYC, Intel Xeon).", "r²SCAN relaxation, 128 runs (164 atoms): 103 to 1,039 s each on 16 vCPUs (AMD EPYC, Intel Xeon).", "HSE06 single point, 4 runs (164 atoms): 439 to 869 s each on 16 vCPUs (AMD EPYC, Intel Xeon)."]}